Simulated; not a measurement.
{"material": "amorphous SiO₂/largely crystalline HfO₂ with an oxide layer of 50% Ba and 50% Th", "family": "dipole layers between amorphous silica and largely crystalline hafnia", "design": {"dopant": "Ba", "codopant": "Th", "share": 50}, "added_cations_1e14_per_cm2": {"Ba": 3.63, "Th": 3.63}, "method": "Learned potentials made this structure. NEP89 quenched the two films, and PET-MAD relaxed them, and then, with every mass set to 25 u, melted the middle of the stack at 5000 K, held it at 3200 K for 4.5 ps, cooled it to 1400 K in 9 ps and then to 100 K, and relaxed it. r²SCAN at 500 eV (PAW, Γ point, dipole correction) then relaxed it for up to 12 steps, towards 0.12 eV/Å. Atoms tagged 0 stayed where the potentials put them, and those tagged 2 moved as one body. The undoped stacks' and crystalline oxides' values were calculated beforehand in the DFT code, with the same PAW files. A threshold shift is the vacuum step of a blank, which is the same stack with a layer of HfO₂, less this stack's.", "check_against_measurements": "This method missed its check: for six elements, differences between mean shifts were 0.32 V off, where 0.25 was allowed and predicting no change gives 0.44. That supports a large change's direction, and not its size. The other quantities are unchecked. No measured shift was compared for Ba. No measured shift was compared for Th.", "limits": "There is no silicon channel, gate metal or fixed charge, and the layer was put at the interface by hand. The potentials have no explicit long-range electrostatics. PET-MAD's energies favour large dipoles more than r²SCAN's do, so it probably exaggerates differences between layers. The slab's free faces can set its gap. The melt's height is fixed by an assumed volume for each oxide, which the added thickness mostly repeats.", "note": "This is one small glass. Its step scatters from glass to glass by 0.6 to 1.2 V, depending on the layer, so only the mean of many is a prediction. A state's shares are as the DFT code divides it among the atoms, and another division would give other shares.", "zero_of_the_shifts": "The blank only adds HfO₂ to HfO₂, which should shift nothing, yet its vacuum step lies 0.26 ± 0.05 V from that of the stack with no layer, for an unknown cause. So the zero of these shifts is unsure by about that much, and those from the blank were mostly more negative than the measured ones.", "threshold_shift_of_all_cells_V": {"mean": -1.018, "standard_error": 0.074, "cells": 128, "mean_from_the_stack_with_no_layer": -0.753}, "r2SCAN": {"vacuum_step_hafnia_less_silica_eV": -0.131, "slab_gap_eV": 3.941, "highest_filled_state_shares": {"O": 0.95, "Si": 0.0, "Hf": 0.05, "Th": 0.0, "Ba": 0.0}, "lowest_empty_state_shares": {"O": 0.66, "Si": 0.14, "Hf": 0.05, "Th": 0.08, "Ba": 0.07}, "threshold_shift_V": -0.82, "largest_force_left_eV_per_angstrom": 0.251, "dopants": {"Ba": {"effective_coordination_number": 5.98, "oxygen_bond_angstrom": 2.71, "share_of_its_oxygens_on_Si": 0.55, "share_of_its_oxygens_on_Hf": 0.64}, "Th": {"effective_coordination_number": 6.34, "oxygen_bond_angstrom": 2.364, "share_of_its_oxygens_on_Si": 0.5, "share_of_its_oxygens_on_Hf": 0.65}}, "Si_O_Si_bridges": 38, "oxygens_on_one_Si": 20, "O_O_bonds": 0}, "structure_from_the_learned_potentials": {"cell_angstrom": [10.5, 10.5, 30.0], "elements": "O O O O Si O O Si O O O Si O O Si O O Si O O O O O O O O O O Si O Si O Si O O Si O Si O O O O Si O Si O O Si O O Si Si Si O O Si O O O O O Si Si O Si Si O Si Si Si O O O O O O O O O O Hf Hf Hf Hf Hf O Hf O O Hf Hf O O O O O O O O Hf O O O Hf Hf O Hf O O Hf Hf O Hf O O Hf O O O O O O Hf O O Hf Hf Hf O O Hf Hf Hf O Hf O O O O O O O O O Th O O O Ba O Ba Th Th O Ba O O O O Th O O O Ba", "tags": "01000010101100001000110010110110011101110110101010101000111111100011011021212121222121112212122222112212122111122221211112211211211122221111122111111111111111111111", "positions_angstrom": [[1.927, 1.31, 7.756], [9.178, 4.004, 11.078], [3.949, 4.829, 5.984], [0.362, 1.265, 5.635], [1.901, 1.433, 6.123], [4.692, 8.739, 5.5], [3.077, 6.413, 11.268], [2.369, 4.428, 6.114], [1.998, 0.5, 12.769], [0.579, 6.617, 7.558], [1.357, 4.349, 11.78], [1.851, 5.875, 12.242], [9.398, 4.539, 7.336], [5.057, 4.369, 8.185], [8.849, 8.543, 6.18], [2.846, 0.21, 5.608], [1.445, 0.529, 15.36], [0.757, 1.27, 8.872], [10.086, 7.746, 5.459], [2.122, 8.178, 5.979], [0.588, 5.364, 18.85], [8.187, 6.115, 12.204], [7.41, 8.107, 5.547], [7.438, 3.297, 8.561], [5.211, 2.619, 10.186], [5.612, 6.641, 6.794], [4.373, 7.893, 9.502], [2.459, 8.914, 11.302], [5.364, 5.053, 6.754], [8.465, 6.129, 9.477], [6.251, 9.192, 10.989], [6.166, 9.104, 7.618], [8.04, 3.655, 7.084], [7.238, 9.912, 12.02], [0.391, 5.193, 9.65], [8.576, 7.762, 9.298], [9.86, 1.13, 8.068], [2.637, 10.112, 16.107], [7.146, 8.197, 10.052], [0.577, 2.554, 9.916], [2.357, 2.89, 5.561], [2.944, 8.856, 15.099], [8.087, 5.285, 10.826], [6.804, 4.389, 6.273], [6.197, 2.83, 14.742], [1.598, 4.3, 7.57], [5.025, 8.415, 11.845], [5.981, 8.136, 6.311], [2.564, 5.392, 20.963], [1.528, 5.65, 5.36], [0.666, 0.276, 13.839], [9.491, 1.085, 6.48], [6.016, 3.671, 9.344], [8.904, 10.156, 6.029], [3.611, 9.394, 7.806], [0.962, 7.053, 6.041], [9.672, 6.142, 14.93], [0.645, 6.924, 12.478], [9.676, 8.324, 10.298], [1.318, 0.164, 9.895], [6.604, 4.69, 10.566], [1.906, 5.495, 17.832], [3.691, 7.9, 10.966], [8.875, 8.168, 7.754], [4.966, 9.235, 8.697], [0.256, 5.11, 8.073], [5.816, 1.941, 13.401], [0.259, 3.953, 10.638], [3.306, 9.262, 6.207], [1.441, 10.188, 11.42], [5.474, 10.174, 9.918], [8.444, 2.309, 6.26], [2.687, 6.434, 24.578], [6.129, 10.384, 21.032], [2.683, 1.185, 24.581], [9.323, 0.485, 16.826], [6.185, 8.874, 24.637], [2.273, 4.099, 17.171], [4.432, 1.224, 22.627], [2.109, 9.477, 17.516], [9.686, 5.063, 23.107], [4.435, 2.477, 24.211], [0.936, 7.726, 24.208], [7.398, 0.898, 17.298], [7.934, 7.727, 24.208], [7.939, 9.956, 18.832], [0.779, 6.586, 20.551], [7.261, 1.824, 15.478], [7.934, 1.227, 22.626], [0.935, 2.476, 24.209], [4.502, 1.266, 20.556], [2.686, 8.875, 24.64], [3.348, 2.636, 19.759], [0.937, 3.948, 22.82], [0.931, 1.226, 22.625], [2.686, 3.626, 24.638], [9.684, 6.431, 24.579], [7.932, 6.476, 22.624], [7.005, 4.159, 14.154], [7.437, 8.142, 17.601], [6.183, 6.433, 24.579], [9.685, 3.622, 24.632], [8.273, 2.089, 18.985], [2.688, 10.313, 23.112], [8.048, 6.401, 20.486], [6.185, 1.184, 24.581], [6.185, 5.063, 23.108], [4.431, 7.863, 20.078], [8.276, 5.105, 18.831], [6.75, 3.719, 19.209], [3.268, 9.199, 19.35], [7.935, 9.2, 22.821], [6.185, 10.313, 23.111], [9.686, 8.871, 24.632], [6.186, 3.625, 24.635], [7.782, 0.841, 20.507], [4.433, 6.474, 22.622], [7.451, 7.888, 13.997], [9.742, 5.226, 21.059], [6.283, 2.418, 20.643], [5.028, 4.581, 18.693], [4.435, 3.948, 22.821], [4.435, 7.725, 24.209], [6.848, 7.396, 19.253], [7.536, 6.324, 16.472], [7.936, 2.477, 24.209], [0.012, 1.933, 16.335], [9.49, 5.622, 17.184], [4.435, 9.198, 22.822], [6.285, 5.226, 20.89], [7.774, 6.017, 14.486], [4.349, 5.928, 20.12], [9.687, 10.313, 23.109], [0.939, 9.199, 22.822], [2.686, 5.062, 23.108], [7.935, 3.949, 22.82], [6.577, 9.653, 16.621], [9.722, 3.76, 16.606], [9.556, 7.723, 20.287], [9.683, 0.168, 20.829], [4.416, 0.275, 18.802], [9.686, 1.181, 24.581], [0.934, 6.474, 22.624], [1.439, 8.359, 19.827], [10.31, 9.647, 18.822], [9.411, 7.882, 17.551], [10.401, 10.285, 12.017], [2.522, 5.707, 13.695], [0.79, 2.765, 20.268], [1.005, 1.524, 17.954], [8.188, 1.854, 12.406], [3.853, 2.55, 17.481], [1.324, 7.296, 14.802], [3.876, 0.611, 16.12], [4.132, 3.374, 12.284], [0.153, 9.205, 14.172], [1.025, 6.317, 16.718], [3.037, 6.384, 18.496], [10.166, 1.526, 14.115], [9.129, 8.332, 12.463], [2.907, 10.415, 20.922], [4.856, 3.287, 15.478], [6.076, 2.347, 17.837], [5.457, 9.861, 14.32]]}, "structure_after_r2SCAN": {"cell_angstrom": [10.5, 10.5, 30.0], "elements": "O O O O Si O O Si O O O Si O O Si O O Si O O O O O O O O O O Si O Si O Si O O Si O Si O O O O Si O Si O O Si O O Si Si Si O O Si O O O O O Si Si O Si Si O Si Si Si O O O O O O O O O O Hf Hf Hf Hf Hf O Hf O O Hf Hf O O O O O O O O Hf O O O Hf Hf O Hf O O Hf Hf O Hf O O Hf O O O O O O Hf O O Hf Hf Hf O O Hf Hf Hf O Hf O O O O O O O O O Th O O O Ba O Ba Th Th O Ba O O O O Th O O O Ba", "tags": "01000010101100001000110010110110011101110110101010101000111111100011011021212121222121112212122222112212122111122221211112211211211122221111122111111111111111111111", "positions_angstrom": [[1.927, 1.31, 7.756], [9.203, 3.903, 11.048], [3.949, 4.829, 5.984], [0.362, 1.265, 5.635], [1.901, 1.433, 6.123], [4.692, 8.739, 5.5], [3.15, 6.33, 11.262], [2.369, 4.428, 6.114], [2.098, 0.318, 12.756], [0.579, 6.617, 7.558], [1.412, 4.265, 11.758], [1.988, 5.75, 12.277], [9.398, 4.539, 7.336], [5.057, 4.369, 8.185], [8.849, 8.543, 6.18], [2.846, 0.21, 5.608], [1.881, 0.175, 15.491], [0.757, 1.27, 8.872], [10.086, 7.746, 5.459], [2.122, 8.178, 5.979], [0.852, 4.728, 18.773], [8.23, 5.972, 12.182], [7.41, 8.107, 5.547], [7.438, 3.297, 8.561], [5.154, 2.502, 10.037], [5.612, 6.641, 6.794], [4.399, 7.853, 9.454], [2.486, 8.822, 11.199], [5.364, 5.053, 6.754], [8.408, 6.019, 9.442], [6.321, 9.094, 10.968], [6.166, 9.104, 7.618], [8.04, 3.655, 7.084], [7.353, 9.709, 12.026], [0.392, 5.193, 9.651], [8.586, 7.652, 9.278], [9.86, 1.13, 8.068], [3.076, 9.666, 16.115], [7.161, 8.136, 9.963], [0.612, 2.559, 9.876], [2.357, 2.89, 5.561], [3.235, 8.478, 15.009], [8.077, 5.155, 10.801], [6.804, 4.389, 6.273], [6.425, 2.471, 14.669], [1.598, 4.3, 7.57], [5.084, 8.312, 11.803], [5.981, 8.136, 6.311], [2.89, 4.789, 20.918], [1.528, 5.65, 5.36], [1.02, 0.052, 14.048], [9.491, 1.085, 6.48], [5.995, 3.619, 9.331], [8.904, 10.156, 6.029], [3.611, 9.394, 7.806], [0.962, 7.053, 6.041], [9.906, 5.704, 14.909], [0.775, 6.78, 12.574], [9.727, 8.107, 10.282], [1.361, 0.187, 9.906], [6.586, 4.57, 10.587], [2.052, 4.508, 17.667], [3.739, 7.814, 10.93], [8.875, 8.168, 7.754], [4.966, 9.235, 8.697], [0.256, 5.11, 8.073], [5.972, 1.743, 13.27], [0.284, 3.938, 10.626], [3.306, 9.262, 6.207], [1.446, 10.063, 11.393], [5.503, 10.12, 9.951], [8.444, 2.309, 6.26], [3.043, 5.846, 24.568], [6.477, 9.787, 21.001], [3.039, 0.596, 24.571], [9.708, 0.046, 16.664], [6.541, 8.286, 24.626], [2.103, 2.976, 17.085], [4.788, 0.636, 22.616], [2.57, 8.909, 17.468], [10.041, 4.475, 23.096], [4.791, 1.889, 24.2], [1.292, 7.138, 24.198], [7.839, 0.375, 17.152], [8.29, 7.139, 24.198], [8.361, 9.471, 18.752], [1.129, 5.946, 20.516], [7.391, 1.284, 15.31], [8.29, 0.639, 22.616], [1.291, 1.888, 24.199], [4.886, 0.704, 20.555], [3.042, 8.286, 24.63], [3.821, 2.194, 19.775], [1.292, 3.36, 22.81], [1.287, 0.637, 22.614], [3.041, 3.037, 24.628], [10.04, 5.843, 24.568], [8.288, 5.888, 22.614], [7.366, 3.766, 14.217], [7.832, 7.668, 17.587], [6.539, 5.845, 24.568], [10.041, 3.034, 24.622], [8.765, 1.583, 19.074], [3.043, 9.725, 23.101], [8.398, 5.897, 20.489], [6.541, 0.596, 24.571], [6.541, 4.475, 23.097], [4.676, 7.022, 19.61], [8.62, 4.656, 18.817], [7.302, 3.11, 19.255], [3.66, 8.637, 19.31], [8.29, 8.611, 22.81], [6.541, 9.725, 23.101], [10.042, 8.283, 24.622], [6.542, 3.037, 24.625], [8.148, 0.245, 20.486], [4.789, 5.886, 22.611], [7.793, 7.628, 14.106], [10.079, 4.63, 21.042], [6.664, 1.817, 20.643], [5.64, 3.945, 18.569], [4.791, 3.359, 22.811], [4.79, 7.137, 24.198], [7.3, 7.0, 19.29], [7.8, 5.875, 16.47], [8.291, 1.889, 24.199], [0.478, 1.558, 16.566], [9.738, 5.097, 17.151], [4.791, 8.609, 22.812], [6.647, 4.638, 20.845], [8.023, 5.686, 14.477], [4.675, 5.114, 19.947], [10.042, 9.724, 23.099], [1.295, 8.611, 22.812], [3.041, 4.474, 23.098], [8.29, 3.361, 22.809], [6.962, 9.16, 16.586], [9.874, 3.202, 16.689], [9.966, 7.14, 20.287], [10.026, -0.448, 20.863], [4.759, -0.236, 18.791], [10.041, 0.592, 24.571], [1.29, 5.886, 22.614], [1.885, 7.645, 19.668], [10.719, 9.115, 18.853], [9.833, 7.358, 17.425], [10.415, 10.115, 11.924], [2.663, 5.53, 13.715], [1.149, 2.158, 20.356], [1.115, 0.664, 18.268], [8.564, 1.645, 12.617], [4.386, 2.176, 17.526], [1.45, 6.992, 14.951], [4.302, 0.174, 16.172], [3.98, 2.642, 12.145], [0.44, 9.016, 14.166], [1.365, 5.455, 16.534], [3.453, 4.961, 18.217], [10.594, 1.335, 14.325], [9.291, 8.158, 12.474], [3.284, 9.811, 20.906], [5.158, 2.94, 15.528], [6.58, 1.777, 17.834], [5.813, 9.513, 14.329]]}, "run_times": ["melt and quench of 2 cells with the learned potential PET-MAD, 64 runs (164 atoms): 2,105 to 6,146 s each on 4 vCPUs (AMD EPYC, Intel Xeon).", "r²SCAN relaxation, 128 runs (164 atoms): 163 to 2,644 s each on 16 vCPUs (AMD EPYC, Intel Xeon).", "HSE06 single point, 4 runs (164 atoms): 470 to 730 s each on 16 vCPUs (AMD EPYC, Intel Xeon)."]}